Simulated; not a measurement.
{"formula": "Sr2RuO4", "space_group": "I4/mmm", "property": "pair of antisites", "of": {"defect": "Ru and Sr on each other's sites", "ends_as": "another defect, in which an exchanged atom lies far from the site that it was given", "charge": 0}, "method": {"name": "r²SCAN supercell, relaxed in a fixed cell", "program": "dft", "known_error": "It wasn't checked against measurement; in seven tests a larger cell changed it by up to 0.34 eV, and may change it by more where the two atoms aren't neighbours or leave their sites."}, "notes": ["Two nearby atoms of unlike elements, from among Ru and Sr, were exchanged in a ferromagnetic supercell of 63 atoms that repeats every 10.4 Å, and all atoms were relaxed in the fixed cell.", "The remaining notes are on the crystal's structure and ground state.", "Without a U, r²SCAN can turn an insulating oxide or halide with moments into a metal.", "r²SCAN can give a metal moments that are too large, or that the real one lacks, and can choose the wrong order."], "caution": "Some of these results are doubtful; see the notes after them.", "structure": {"cell": {"a": 3.89, "c": 12.691}, "sites": [["Sr", "4e", 0, 0, 0.3538], ["Ru", "2a", 0, 0, 0], ["O", "4c", 0, 0.5, 0], ["O", "4e", 0, 0, 0.1618]], "relaxed_in": "r²SCAN", "starting_structure": "a measured one from the Crystallography Open Database"}, "values": {"energy_to_exchange_two_nearby_atoms_eV": 5.47}, "ground_state": {"method": "r²SCAN", "program": "dft", "energy_above_hull_meV_per_atom": 0, "magnetic_order": "ferromagnetic", "kind_of_order_is_decided_in_this_method": false}, "notes_on_the_results": {"notes": ["The pair is Ru–Sr (3.32 Å), whose exchange takes 5.47 eV.", "The exchanged Ru ends 1.0 Å from the site that it was given, so the energy is that of what the swap turns into, and not of a plain pair of antisites. The distances that shorten by 0.4 Å or more, to under 3.6 Å, are 2 O–Ru from 2.72 to 1.92 Å, 1 Ru–Sr from 3.81 to 3.09 Å, 1 O–Ru from 2.44 to 1.95 Å, 2 Ru–Sr from 3.85 to 3.30 Å, 1 O–Ru from 2.76 to 2.14 Å, 1 O–Sr from 4.59 to 3.44 Å and 5 more, which may include new bonds. Besides, 1 Ru and 3 O move by 0.6 to 1.0 Å.", "The exchanged atoms' moments: Ru −1.5 μB, against +1.1 on its own site. Each is counted in a sphere whose size follows the atom's shortest bond, so part of a change can come from that. It changes the crystal's net moment by −4.00 μB.", "A learned potential (PET-OMat) gave DFT its first guess. It also pushed the atoms around this pair to look for other minima, and the lowest that it reached in that way led DFT to the form that counts. Also relaxed: the same pair from its first guess, 0.31 eV higher.", "The remaining notes are on the crystal's structure and ground state.", "The magnetic order is undecided, since the lowest states are too close to rank with confidence.", "The Ru ions lie on a symmetry axis and, by a rough count from the net moment, may have their d level partly filled, and no run started from a Jahn–Teller distortion that alternates from ion to ion. So r²SCAN could have missed a gap that needs such a distortion, or an order of the orbitals or charges.", "The ground state leaves out spin–orbit coupling, which is strong on Ru, and can change or remove the moments, and with them the order and any gap."]}, "run_times": {"this_property": ["The learned potential PET-OMat, relaxations of a supercell with an antisite pair (63 atoms, 1 defect position): 54 s on 16 vCPUs (Intel Xeon).", "r²SCAN relaxation in a fixed cell, 4 runs (63 atoms, 3×3×3 k-mesh, spin-polarised): from 10 min (7 steps) to 23 min (4 steps) on 16 vCPUs (AMD EPYC), summing to 70 min.", "r²SCAN single point, 4 runs (spin-polarised): from 13 s (7 atoms, 1,728 k-points) to 9.5 min (63 atoms, 3×3×3 k-mesh) on 16 vCPUs, summing to 16 min.", "r²SCAN single point (7 atoms, 243 k-points, spin-polarised): 6 s on 4 vCPUs (AMD EPYC).", "r²SCAN single point (63 atoms, 192 k-points, spin-polarised): 59 min on 32 vCPUs (AMD EPYC).", "Together these used 55 vCPU-hours.", "Its runs, timed or not, include those on the perfect crystal."]}}